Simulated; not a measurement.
{"formula": "SrCaAuSn", "space_group": "F-43m", "property": "optical response and colour of a metal", "method": {"name": "r²SCAN", "program": "dft", "known_error": "In our tests on 21 metals, its reflectance near 633 nm missed the measured one by 4 percentage points in the median, but by 19 to 28 in copper, TiN and AuAl₂, and in an earlier test by 38 in VN."}, "notes": ["The spectrum is that of independent particles, without local fields or spin–orbit coupling. The free electrons' damping isn't calculated, but taken as 0.1 eV. The transitions between bands are smeared by 0.1 eV, and their lifetimes, which would smooth peaks and dips, are left out.", "A reflectance is a flat surface's at normal incidence, and the colour is that of its mirror reflection in daylight. They and ε are means over polarisations. The film is free-standing and has that mean ε, and the sunlight is AM1.5G. The sphere is far smaller than the wavelength, and a value for a range is a mean over photon energy. The dip is the lowest clear local minimum from 390 to 750 nm, and its place is only rough.", "r²SCAN puts the filled d bands of Au too high, so any transitions from them begin too low, in a true metal by some tenths of an eV.", "The lowest plasmon is taken as the first energy at which ε₁ rises through zero with an ε₂ under 2, or under 5 if that zero is sharp. The strongest peak of energy loss can lie far higher. Over 8 eV ε₁ often grazes zero, so the plasmon can be many eV wide, and another zero could have counted. Its energy hasn't been tested against measurement."], "structure": {"cell": {"a": 7.671}, "sites": [["Sr", "4a", 0, 0, 0], ["Ca", "4b", 0.5, 0.5, 0.5], ["Au", "4c", 0.25, 0.25, 0.25], ["Sn", "4d", 0.75, 0.75, 0.75]], "relaxed_in": "r²SCAN", "starting_structure": "a calculated one from the Alexandria database"}, "values": {"unscreened_plasma_energy_of_free_electrons_eV": 4.46, "lowest_plasmon_eV": 11.13, "interband_onset_eV": null, "reflectance_percent": {"450 nm": 53, "550 nm": 49, "633 nm": 51, "650 nm": 53}, "permittivity_at_633_nm": {"ε1": -3.1, "ε2": 12}, "dip_in_reflectance": {"wavelength_nm": 570, "reflectance_percent": 48}, "interband_ε2": {"0.5 eV": 59, "0.75 eV": 13, "1 eV": 7.3, "1.25 eV": 12, "1.5 eV": 23, "2 eV": 12, "3 eV": 6.9, "5 eV": 3.2}, "plasmonic_quality_−ε1/ε2_at_633_nm": 0.25, "colour_CIELAB": {"L*": 76, "a*": 1, "b*": -3, "C*": 3}, "sunlight_absorbed_by_an_opaque_piece_percent": 43, "daylight_through_a_10_nm_film_percent": 35, "absorption_of_a_small_sphere_in_water_um2_per_um3": {"400 to 700 nm": 26, "700 to 1350 nm": 8.4}, "mean_interband_ε2_from_800_to_2500_nm": 18}, "ground_state": {"method": "r²SCAN", "program": "dft", "energy_above_hull_meV_per_atom": 107, "magnetic_order": "none"}, "notes_on_the_results": {"notes": ["The mean ε₁ first rises through zero at 1.16 eV, but with an ε₂ of 10 that is too damped to count as a plasmon. The lowest zero that is sharp, or has little loss, is the plasmon at 11.13 eV.", "Up to 8 eV, the mean ε₂ of the transitions between bands has local peaks of 65 at 0.4 eV, 24 at 1.5 eV and 7.1 at 5.5 eV. It is already over 1 at 0.3 eV, the lowest energy that is looked at, so no onset is given. A clear window, in which it stays under 1 just above the plasmon, is looked for only where the plasmon lies under 5 eV.", "Between 0.5 and 5 eV, a small sphere of it in water absorbs with its most prominent peak at 4.00 eV, where its cross-section for each volume is 88 μm² per μm³ and ε is −1.7 + 4.1i. The sphere's plasmon needs ε₁ near −3.5 and a small ε₂."]}, "run_times": {"this_property": ["r²SCAN single point with independent-particle optics (4 atoms, 8×8×8 k-mesh, 69 bands, k·p interpolation between the k-points): 43 s on 4 vCPUs (Intel Xeon)."]}}